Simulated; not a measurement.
{"formula": "Nb3Ni2", "space_group": "I4/mmm", "property": "plasma frequency and Fermi velocity", "method": {"name": "r²SCAN", "program": "The DFT code and BoltzTraP2 26.3.1", "known_error": "In our tests on 28 metals, its plasma frequencies missed the measured ones by 13% in the median and were mostly too high, most of all in the magnets Fe and FeSn, at 1.7 and 2.6 times the measured."}, "notes": ["BoltzTraP2 interpolated the bands from 638 irreducible k-points. The sums over the Fermi surface are at 300 K, without spin–orbit coupling. The plasma frequency is Drude's, unscreened. All electrons are taken to have one mean free path λ, which isn't calculated. Correlations that make electrons heavier are left out."], "caution": "The crystal's structure or ground state is in some doubt; see the notes after the results.", "values": {"plasma_frequency_eV": 4.87, "rms_fermi_velocity_1e5_m_per_s": 4.07, "resistivity_times_mean_free_path_1e-16_ohm_m2": 9.18, "lowest_plasma_frequency_eV": 3.45, "highest_plasma_frequency_eV": 5.44, "resistivity_times_mean_free_path_along_best_axis_1e-16_ohm_m2": 7.31, "resistivity_times_mean_free_path_along_worst_axis_1e-16_ohm_m2": 18.8}, "structure": {"cell": {"a": 3.199, "c": 14.758}, "sites": [["Nb", "2a", 0, 0, 0], ["Nb", "4e", 0, 0, 0.3831], ["Ni", "4e", 0, 0, 0.2049]], "relaxed_in": "r²SCAN", "starting_structure": "a calculated one from the Open Quantum Materials Database"}, "ground_state": {"method": "r²SCAN", "program": "dft", "energy_above_hull_meV_per_atom": 105, "magnetic_order": "none"}, "notes_on_the_results": {"notes": ["The plasma frequency is 5.44 eV in the ab plane and 3.45 along c, with a root mean square of 4.87. On their own k-mesh, these sums have 0.83 states per eV and atom at the Fermi level.", "The resistivity times λ is 7.31 × 10⁻¹⁶ Ω m² in the ab plane and 18.8 along c, with a harmonic mean of 9.18.", "The remaining notes are on the crystal's structure and ground state.", "Another structure of this formula, one built by analogy with a form of V₃Ni₂, in space group P2/m, lies 33 meV per atom below the crystal."]}, "run_times": {"this_property": ["r²SCAN single point with band energies, 4 runs (5 atoms, 576 k-points): from 7 s (bands at 108 k-points) to 19 s (bands at 320 k-points) on 4 vCPUs, summing to 44 s.", "r²SCAN single point with band energies (5 atoms, 576 k-points, bands at 638 k-points): 5 s on 16 vCPUs (Intel Xeon).", "BoltzTraP2, band interpolation and Boltzmann transport, 3 runs (5 atoms, 5 bands): from 5 s (108 irreducible k-points) to 8 s (638 irreducible k-points) on 4 vCPUs (AMD EPYC), summing to 19 s.", "Together these used 5.5 vCPU-minutes."]}}